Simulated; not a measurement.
{"formula": "MnPt3", "space_group": "P6_3/mmc", "property": "magnetocrystalline anisotropy and orbital moments", "method": {"name": "r²SCAN with spin–orbit coupling, in the projected form, by second variation, summed by tetrahedra", "program": "dft", "known_error": "On 20 ferromagnetic metals in our tests, given their measured structures and orders, it had the measured easy direction for 16 and the anisotropy constant within a factor of two for 10, but another order can reverse its sign. r²SCAN has no unique form for spins that can tilt. On 60 random magnets with small cells, in the DFT code but with smearing, older PAW data and coarser k-meshes, the spin–orbit part in its multicollinear form, which we trust less, differed from the projected form's by a median of 21%, and had the other sign for 6. In the projected form, second variation came within 10% of self-consistent runs for 56 of the 58 of those that had both."}, "notes": ["The anisotropy field is 2K/M, the magnetic hardness is √(K/μ₀M²), and the bound on the energy product is for a coercivity as large as that field.", "With so heavy an element, second variation can be a third off a self-consistent result.", "The anisotropy is for 0 K, and includes the dipolar energy. We haven't tested the orbital moments against measurements.", "An element's sites are numbered as they come in the structure.", "The remaining notes are on the crystal's structure and ground state.", "r²SCAN can give a metal moments that are too large, or that the real one lacks, and can choose the wrong order."], "structure": {"cell": {"a": 5.512, "c": 9.097}, "sites": [["Mn", "2a", 0, 0, 0], ["Mn", "2c", "1/3", "2/3", 0.25], ["Pt", "6g", 0.5, 0, 0], ["Pt", "6h", 0.8322, 0.6644, 0.25]], "relaxed_in": "r²SCAN", "starting_structure": "a calculated one from the Alexandria database"}, "values": {"anisotropy_constant_MJ_per_m3": 1.39, "anisotropy_energy_meV_per_magnetic_atom": 0.52, "easy_axis": "c", "direction_is_clear_of_the_k_point_error": true, "anisotropy_field_T": 4.2, "magnetic_hardness_parameter": 1.58, "bound_on_the_energy_product_kJ_per_m3": 139, "spin_magnetisation_T": 0.84, "orbital_moments_μB": {"spins along c": {"Mn1": 0.03, "Mn2": 0.02, "Pt1": 0.003, "Pt2": 0.002}, "spins along a": {"Mn1": 0.034, "Mn2": 0.017, "Pt1": 0.002, "Pt2": -0.003}}}, "measured": ["Measured on MnPt3 (AuCu3 type, Pm-3m): saturation magnetisation 0.5 T (293 K).", "Measured on MnPt3 (Cu3Au (L1_2) type, Pm-3m): saturation magnetisation 0.804 T (80 K).", "Measured on MnPt3 (AuCu3 type, Pm-3m): saturation magnetisation 0.8 T (80 K)."], "ground_state": {"method": "r²SCAN", "program": "dft", "energy_above_hull_meV_per_atom": 39, "magnetic_order": "ferromagnetic"}, "notes_on_the_results": {"notes": ["Spin–orbit coupling is added to the collinear state by second variation. In r²SCAN the spin moments within atomic spheres are Mn1 4.01, Mn2 4.07, Pt1 0.11, Pt2 0.11 μB.", "The easy axis is c. Spins at right angles to it, along a, cost 0.52 meV per magnetic atom more, so K = 1.39 MJ/m³, to within about 0.20 from the k-points and how they are summed.", "In meV per magnetic atom, the energy along a less that along c is made of +0.57 from spin–orbit coupling in second variation with smearing, −0.05 from removing the smearing and +0.00 from the dipolar fields between the atoms (without a sample's shape). Half the change in each element's spin–orbit energy is Mn +0.00, Pt +0.75. That splits what two elements cause together equally between them, and would add up to the first part if second order were exact.", "Orbital moments are means over a site's atoms, projected on orthogonalised (Löwdin) atomic orbitals, in second variation, and positive where parallel to the atom's spin.", "The dipolar part is summed over the spin density of the run without spin–orbit coupling. It leaves out each atom's field on itself, taking an atom to be all the points that lie nearest to it.", "In its projected form, r²SCAN sees the spin density only along the direction that is being tested, so a tilt of the spins away from that direction has no exchange field.", "The finest k-mesh has 5,292 points. The directions' energies are summed on it by tetrahedra, which have no smearing but converge more slowly with the k-mesh. The density, the spin and orbital moments and the elements' shares have a Gaussian smearing of 0.1 eV. The PAW data and the cutoff, of 627 eV, are the defaults of the DFT code.", "The remaining notes are on the crystal's structure and ground state.", "The crystal lies 39 meV per atom above another structure of this formula, a measured one (COD 1523341) in space group Pm-3m."]}, "run_times": {"this_property": ["r²SCAN single point (16 atoms, 196 k-points, spin-polarised): 30 s on 8 vCPUs (Intel Xeon).", "NumPy and SciPy, dipolar sum over the spin density: 10 s on 8 vCPUs (Intel Xeon).", "r²SCAN single point with force-theorem magnetic anisotropy, continued from the converged state, 2 runs (16 atoms, 196 k-points, spin-polarised): 4.7 min (1,568-point k-mesh for the non-self-consistent bands) and 12 min (5,292-point k-mesh for the non-self-consistent bands) on 8 vCPUs (Intel Xeon).", "Together these used 2.3 vCPU-hours."]}}